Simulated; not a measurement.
{"formula": "ZnNiMoO(PO4)2", "space_group": "Pnma", "property": "effective masses", "method": {"name": "r²SCAN+U without spin–orbit coupling or phonons, as the bare bands' conductivity masses, averaged over each edge's carriers at 300 K", "program": "The DFT code and BoltzTraP2 26.3.1"}, "notes": ["A carrier's mass is the harmonic mean over directions.", "The distance to the next band is the least at one k-point, among the states within 0.1 eV of the edge.", "A density-of-states mass is that of one band with both spins which would hold as many carriers.", "The moments are held in their order, which a real crystal may have lost at 300 K. Another order, even of nearly the same energy, can halve or double a heavy mass.", "Values are capped at 50 mₑ. A heavier mass is only rough, and the interpolation's noise can make it far too light.", "These masses can depend strongly on the U, and with the same U two codes differed by a quarter in one of our tests. Real carriers in such a crystal may hop as small polarons, which are left out.", "The remaining notes are on the crystal's structure and ground state.", "The gap in r²SCAN+U may be too narrow, but a U on Mo or W can also open a gap in a crystal that is really a metal.", "r²SCAN+U can choose the wrong magnetic order, or give one to a crystal that really has none."], "caution": "Some of these results are doubtful; see the notes after them.", "structure": {"cell": {"a": 14.207, "b": 6.383, "c": 7.432}, "sites": [["Zn", "4c", 0.1856, 0.25, 0.0445], ["Ni", "4a", 0, 0, 0], ["Mo", "4c", 0.1179, 0.25, 0.6366], ["P", "4c", 0.3113, 0.25, 0.6332], ["P", "4c", 0.4258, 0.25, 0.1509], ["O", "4c", 0.0059, 0.25, 0.4882], ["O", "4c", 0.0677, 0.25, 0.8753], ["O", "4c", 0.2368, 0.25, 0.4813], ["O", "4c", 0.2464, 0.25, 0.8018], ["O", "4c", 0.4714, 0.25, 0.3373], ["O", "8d", 0.1309, 0.545, 0.1261], ["O", "8d", 0.1393, 0.5645, 0.6238]], "relaxed_in": "r²SCAN+U (U = 2.4 eV on Ni and 2.7 eV on Mo)", "starting_structure": "a calculated one from the Materials Project"}, "values": {"electron_mass_mₑ": 16, "electron_masses_by_direction_mₑ": {"along b": 5.9, "along a": "over 50", "along c": "over 50"}, "electron_density_of_states_mass_mₑ": 7.8, "effective_density_of_conduction_states_at_300_K_per_cm3": 5.5e+20, "conduction_bottom_at": "Γ", "distance_to_the_next_conduction_band_of_its_spin_eV": 0.0, "distance_to_the_conduction_bottom_of_the_other_spin_eV": 0.61, "hole_mass_mₑ": 2.5, "hole_masses_by_direction_mₑ": {"along b": 1.0, "along c": 4.4, "along a": "over 50"}, "hole_density_of_states_mass_mₑ": 2.8, "effective_density_of_valence_states_at_300_K_per_cm3": 1.2e+20, "valence_top_at": "Γ", "distance_to_the_next_valence_band_of_its_spin_eV": 0.0, "distance_to_the_valence_top_of_the_other_spin_eV": 1.53}, "ground_state": {"method": "r²SCAN+U", "program": "dft", "energy_above_hull_meV_per_atom": 69, "magnetic_order": "ferrimagnetic"}, "notes_on_the_results": {"notes": ["Electrons, whose edge lies at Γ: 5.89 mₑ along b, 120 along a and 140 along c, with a harmonic mean of 16.2. Their density-of-states mass, that of one band with both spins which would hold as many carriers as all their valleys do, is 7.81 mₑ. At the edge's own wavevector, the next band of its spin lies 0.02 eV higher. Among the states within 0.1 eV of the edge, that vertical distance falls to zero. The other spin's edge lies about 0.61 eV higher.", "Holes, whose edge lies at Γ: 1.03 mₑ along b, 4.36 along c and 140 along a, with a harmonic mean of 2.48. Their density-of-states mass, that of one band with both spins which would hold as many carriers as all their valleys do, is 2.76 mₑ. At the edge's own wavevector, the next band of its spin lies 0.02 eV lower. Among the states within 0.1 eV of the edge, that vertical distance falls to zero. The other spin's edge lies about 1.53 eV lower.", "The remaining notes are on the crystal's structure and ground state.", "The crystal's relaxation moved far from the starting structure."], "on_the_method": {"known_error": "We have no test on magnets or on bands as narrow as its electrons', whose masses depend strongly on the functional and the U, and whose real carriers often hop as small polarons."}}, "run_times": {"this_property": ["r²SCAN+U single point with band energies, 7 runs (56 atoms, 64 k-points, spin-polarised): from 83 s (bands at 24 k-points) to 8.5 min (bands at 173 k-points) on 16 vCPUs (Intel Xeon), summing to 38 min.", "BoltzTraP2, band interpolation and Boltzmann transport (56 atoms, 10 bands, 287 irreducible k-points): 3 s on 4 vCPUs (AMD EPYC).", "Together these used 10 vCPU-hours."]}}